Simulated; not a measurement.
{"formula": "Mn6FePt", "space_group": "P4/mmm", "property": "relaxed structure and formation energy", "method": {"name": "r²SCAN", "program": "dft", "known_error": "On magnetic metals in our tests, it missed measured formation enthalpies by 0.08 eV per atom and volumes by 2% on average. Its competing phases and elements may have used any of our builds. Put on one zero, their energies agreed within 0.13 meV per atom in nine of ten, but about one magnetic run in fifty ended in another state."}, "notes": ["A learned potential took the relaxation's first steps, and DFT finished it. No distortion of lower symmetry was looked for, except any that an order of spins or orbitals brings, so the crystal may be unstable against one.", "The values with spin–orbit coupling rest on a further run, with no atom moved and the spins started along c. All the others leave it out.", "The hull is built from a list of measured and predicted phases of these elements, in the same method. Most of those were relaxed by a learned potential and then loosely by DFT, which in a few left the potential's cell as it was.", "In our tests the cohesive energies of 22 transition metals missed by 0.4 eV per atom on average, and a compound carries its elements' errors in proportion.", "The states at the Fermi level are averaged over about 0.1 eV.", "A label such as Mn1 counts that element's sites, in the structure's order.", "The formation energy is relative to antiferromagnetic δ-Mn (lower in r²SCAN than its usual form), ferromagnetic bcc Fe and fcc Pt.", "Our list of phases has no other structure of this formula, so none was compared.", "r²SCAN puts the magnetic metals Cr, Fe and Co too low in energy beside many of their compounds, so one that has been made can seem unstable, most of all where that element is among its competing phases. In our tests, the formation energies of CoSb, Co₂P, Zr₂Co, HfCo₂, FeGe, FeSi and Cr₃Si lay about 0.1 to 0.2 eV per atom above measured ones, but those of Pt's alloys with Cr or Fe (CrPt₃, FePt, FePt₃ and Fe₃Pt) lay about as far below.", "r²SCAN can give a metal moments that are too large, or that the real one lacks, and can choose the wrong order.", "r²SCAN's large moments on Mn made several metals' volumes over 5% too large in our tests."], "caution": "Some of these results are doubtful; see the notes after them.", "values": {"formation_energy_eV_per_atom": -0.195, "energy_above_hull_meV_per_atom": 45, "cohesive_energy_eV_per_atom": 3.91, "band_gap_eV": 0.0, "states_at_fermi_level_per_eV_per_atom": 0.53, "unenhanced_sommerfeld_coefficient_mJ_per_K2_per_mol_of_atoms": 1.25, "density_g_per_cm3": 8.59, "volume_Å3_per_atom": 14.02, "magnetic_order": "ferrimagnetic", "kind_of_order_is_decided_in_this_method": false, "net_moment_μB_per_formula_unit": 9.79, "formation_energy_with_spin_orbit_eV_per_atom": -0.191, "band_gap_with_spin_orbit_eV": 0.0, "states_at_fermi_level_with_spin_orbit_per_eV_per_atom": 0.52, "dimensions_of_bonding": 3, "is_polar": false, "nearest_neighbours_Å": {"Mn–Fe": 2.65, "Mn–Mn": 2.65, "Mn–Pt": 2.65}, "neighbours": {"Mn1": "4 Fe at 2.65 Å and 8 Mn at 2.73 Å [cuboctahedron]", "Mn2": "4 Pt at 2.65 Å and 8 Mn at 2.75 Å [cuboctahedron]", "Mn3": "8 Mn (4 at 2.65, 2 at 2.73 and 2 at 2.75 Å), 2 Fe at 2.73 Å and 2 Pt at 2.75 Å [cuboctahedron]", "Fe": "12 Mn (4 at 2.65 and 8 at 2.73 Å) [cuboctahedron]", "Pt": "12 Mn (4 at 2.65 and 8 at 2.75 Å) [cuboctahedron]"}, "shortest_distances_of_other_pairs_Å": {"Fe–Fe": 3.74, "Pt–Pt": 3.74}, "lowest_mixture_of_other_formulas": [{"formula": "Mn3Pt", "space_group": "I4/mmm", "share_of_atoms": 0.5, "formation_energy_eV_per_atom": -0.479, "structure_is_by_analogy": true}, {"formula": "Mn", "share_of_atoms": 0.375}, {"formula": "Fe", "share_of_atoms": 0.125}], "energy_above_that_mixture_meV_per_atom": 45}, "structure": {"cell": {"a": 3.744, "c": 8.001}, "sites": [["Mn", "1a", 0, 0, 0], ["Mn", "1b", 0, 0, 0.5], ["Mn", "4i", 0, 0.5, 0.2486], ["Fe", "1c", 0.5, 0.5, 0], ["Pt", "1d", 0.5, 0.5, 0.5]], "relaxed_in": "r²SCAN", "before_relaxation": {"source": "a calculated one from the Alexandria database", "space_group": "P4/mmm", "cell": {"a": 3.649, "c": 7.249}, "sites": [["Mn", "1a", 0, 0, 0], ["Mn", "1b", 0, 0, 0.5], ["Mn", "4i", 0, 0.5, 0.2359], ["Fe", "1c", 0.5, 0.5, 0], ["Pt", "1d", 0.5, 0.5, 0.5]]}}, "notes_on_the_results": {"notes": ["The magnetic order is undecided, since the lowest states are too close to rank with confidence.", "A non-collinear magnetic order, of which none was calculated, is likely to be lower."]}, "run_times": {"relaxation_and_ground_state": ["The learned potential PET-OMat, first guess at the structure, which DFT may not use (8 atoms): 9 s on 4 vCPUs (Intel Xeon).", "r²SCAN single point, 40 runs (8 atoms, spin-polarised): from 11 s (100 k-points) to 43 s (800 k-points) on 4 vCPUs (AMD EPYC), summing to 14 min.", "r²SCAN single point, 12 runs (16 atoms, spin-polarised): from 9 s (200 k-points, light settings) to 39 s (400 k-points) on 16 vCPUs (AMD EPYC), summing to 4.6 min.", "r²SCAN relaxation, 11 runs (spin-polarised): from 9 s (8 atoms, 294 k-points, 6 steps) to 66 s (16 atoms, 196 k-points, 7 steps) on 16 vCPUs (AMD EPYC), summing to 5.6 min.", "r²SCAN single point (8 atoms, 384 k-points, spin-polarised, light settings): 3.6 min on 4 vCPUs (AMD EPYC).", "r²SCAN single point with band energies (8 atoms, 800 k-points, bands at 198 k-points, spin-polarised): 26 s on 16 vCPUs (AMD EPYC).", "r²SCAN single point with density of states (8 atoms, 216 k-points, 1,728-point k-mesh for the density of states, spin-polarised): 16 s on 16 vCPUs (AMD EPYC).", "r²SCAN+SOC single point with density of states (8 atoms, 216 k-points, 1,728-point k-mesh for the density of states): 29 s on 16 vCPUs (AMD EPYC).", "Together these used 4.2 vCPU-hours."]}}